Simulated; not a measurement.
{"formula": "KReO4", "space_group": "I4_1/a", "property": "electronic permittivity and Born charges", "method": {"name": "HSE06 perturbation theory, with the ions held, on the structure from r²SCAN", "program": "dft", "known_error": "In our tests of HSE06 on 19 crystals without moments, the electronic permittivity was typically 2% from the measured one, and at worst 35% too low."}, "notes": ["The indices and the reflectance, at normal incidence, hold well below the gap and above the vibrations, and the polarisability is by Clausius and Mossotti's relation. A single permittivity is a mean over directions, and the single index and the reflectance follow from the mean electronic permittivity. The principal indices are listed lowest first, and the birefringence is their spread.", "Tensors have x along a and y in the plane of a and b, and a Born tensor is that of the atom at its site's listed position, with a row for each direction of the field.", "The structure's stability wasn't tested in HSE06.", "The values leave out spin–orbit coupling.", "The remaining notes are on the crystal's structure and ground state.", "The gap in r²SCAN is typically 20 to 30% too narrow, by our tests."], "structure": {"origin_choice": 2, "cell": {"a": 5.697, "c": 12.506}, "sites": [["K", "4a", 0, 0.25, 0.125], ["Re", "4b", 0, 0.25, 0.625], ["O", "16f", 0.1243, 0.0334, 0.7038]], "relaxed_in": "r²SCAN", "starting_structure": "a measured one from the Crystallography Open Database"}, "values": {"electronic_permittivity": 2.59, "refractive_index": 1.61, "principal_refractive_indices": [1.597, 1.597, 1.634], "birefringence": 0.037, "reflectance_below_the_gap": 0.055, "electronic_polarisability_Å3_per_formula_unit": 8.39, "electronic_permittivity_tensor": [[2.55, 0, 0], [0, 2.55, 0], [0, 0, 2.67]], "born_charges_e": [{"site": "K", "mean": 1.36, "tensor": [[1.39, -0.06, 0], [0.06, 1.39, 0], [0, 0, 1.29]]}, {"site": "Re", "mean": 3.59, "tensor": [[3.39, 0.14, 0], [-0.14, 3.39, 0], [0, 0, 3.98]]}, {"site": "O", "mean": -1.24, "tensor": [[-0.96, 0.5, -0.51], [0.54, -1.43, 0.64], [-0.47, 0.73, -1.32]]}]}, "measured": ["Measured: refractive index 1.643 (tetragonal, at 589 nm)."], "ground_state": {"method": "r²SCAN", "program": "dft", "energy_above_hull_meV_per_atom": 0, "magnetic_order": "none"}, "notes_on_the_results": {"notes": ["The remaining notes are on the crystal's structure and ground state.", "The crystal's relaxation began in space group I4_1 with 12 atoms in the primitive cell, and ended within 0.03 Å of the higher symmetry of space group I4_1/a.", "An estimate puts this formula's other structure higher. It rests on a stored DFT result in the DFT code's r²SCAN+rVV10, shifted by a fit to the scale of the DFT code's r²SCAN. Only the shift depends on a structure that a learned potential relaxed."]}, "run_times": {"this_property": ["HSE06 single point (12 atoms, 16 k-points): 10 s on 16 vCPUs (Intel Xeon).", "HSE06 DFPT permittivity and Born charges with their ground state (12 atoms, 16 k-points, further k-points of its own for the field's response): 53 s on 16 vCPUs (Intel Xeon).", "Together these used 17 vCPU-minutes."]}}